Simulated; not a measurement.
{"material": "KTaO₃/K₀.₅Na₀.₅NbO₃ on K₀.₅Na₀.₅NbO₃(001)", "family": "junctions of perovskite oxides", "design": {"substrate": "K0.5Na0.5NbO3", "face": "001", "first": "KTaO3", "second": "K0.5Na0.5NbO3"}, "junction": "KTaO₃/K₀.₅Na₀.₅NbO₃ on K₀.₅Na₀.₅NbO₃(001)", "structure": "perovskite", "substrate": "K₀.₅Na₀.₅NbO₃", "face": "(001)", "method": {"program": "dft", "version": "0.2.0 for most permittivities and relaxations of superlattices", "settings": "PAW at 520 eV. Each layer is relaxed in r²SCAN as a strained bulk crystal. Its band edges are those of a dielectric-dependent hybrid, which is PBE0 with its share of exact exchange set once to the inverse of the layer's electronic permittivity in r²SCAN. r²SCAN adds the shifts from a finer k-mesh and from spin–orbit coupling. The potentials at the atoms of an r²SCAN superlattice line up the two layers, whose middles are held while the interfaces relax, and the barriers are the mean of its two interfaces'."}, "check_against_measurements": {"summary": "The barrier for holes was compared with five measured junctions (Schafranek et al., 2011; Treske et al., 2015; Baniecki et al., 2017; Kim et al., 2019; Hoffmann et al., 2026), which are too few for a verdict. Two of the five are photoemission values that their authors think 0.3 and 0.4 eV too small, and two more junctions were left out since laboratories disagree. Its mean error was 0.58 eV in a value, more than the measured values' mean size of 0.34 eV, and 0.43 eV in a change between two junctions, which beats predicting no change (0.73 eV) only through one of the five. Two barriers calculated as 1.1 eV were measured as 0.16 and 0.30 eV, and one calculated as −0.54 eV as 0.15 eV. HSE06, which hadn't been chosen beforehand, did better on the same five, with 0.37 eV in a value and 0.16 eV in a change. The barrier for electrons did worse than predicting no change, with a mean error of 1.2 eV on six junctions, whose values were derived from valence offsets and gaps, or from tunnelling fits that their authors call underestimates (Kim et al., 2017 and 2019; Cho et al., 2021). Alloys and the gaps are unchecked.", "properties": {"barrier for holes": {"bar": "missed, with too few cases, an error in a change of 0.43 eV, against a bar of 0.35 and 0.73 for predicting no change, and an error in a value of 0.58 eV, against a bar of 0.17", "least_change_taken_as_resolved": "0.75 eV"}}, "failed": {"barrier for electrons": "an error in a change of 0.83 eV, against a bar of 0.13 and 0.27 for predicting no change"}}, "warnings": "An alloy is one small ordered cell, the interfaces are undoped, and the atoms don't vibrate. Whether a layer could be grown, or would relax its strain, separate or take another structure, is untested. Each bulk layer keeps a centre of inversion, so a ferroelectric is calculated unpolarised. The superlattice's free planes can polarise. In five junctions with a titanate, barring their moves in the plane changed the r²SCAN line-up by up to 0.05 eV. Relaxed in the DFT code's r²SCAN, eleven alloys' lattice constants lay from 0.1% below to 0.8% above the interpolated ones, so an alloy's strains can be out by that much. Two B cations in equal amounts are in rock-salt order, whose gap may be far from a random alloy's. The layers share an AO plane at one interface and a BO₂ plane at the other, and the barriers are the mean of the two. Those planes leave no charge even where the cations' valences differ, so any electron gas is left out.", "definitions": "The barrier for electrons is the second layer's conduction edge less the first's, and that for holes is the first's valence edge less the second's. Of the four methods, the last is the result, and the only one that the check against measurements speaks of. The substrate only sets the lattice in the plane. Strain is positive under tension, against a lattice that in an alloy is interpolated linearly between calculated ones.", "barriers_from_the_first_layer_into_the_second_eV": {"r²SCAN": {"electrons": -0.543, "holes": -0.057}, "HSE06": {"electrons": -0.606, "holes": -0.064}, "dielectric-dependent hybrid": {"electrons": -0.661, "holes": -0.206}, "that hybrid with spin–orbit coupling": {"electrons": -0.549, "holes": -0.207}}, "calculated_alignment": "straddling (type I)", "layers": [{"material": "KTaO₃", "is_an_ordered_model_of_an_alloy": false, "strains_along_the_cell_vectors_in_the_plane_percent": [-1.26, -1.26], "principal_strains_in_the_plane_percent": [-1.26, -1.26], "strain_along_the_growth_percent": 0.46, "mean_bonds_A": {"Ta–O": 1.981}, "mean_B_O_B_angles_degrees": {"in the plane": 179.9, "across the plane": 180.0}, "electronic_permittivity_r2scan": 4.88, "share_of_exact_exchange": 0.205, "orbitals_of_the_edges_r2scan": {"valence": {"O 2p": 1.0}, "conduction": {"Ta 5d": 1.0}}, "gap_eV": {"r²SCAN": 2.66, "HSE06": 3.617, "dielectric-dependent hybrid": 3.968, "that hybrid with spin–orbit coupling": 3.822}, "structure_before_relaxing_A": {"symbols": ["O", "O", "O", "O", "O", "O", "O", "O", "O", "O", "O", "O", "Ta", "Ta", "Ta", "Ta", "K", "K", "K", "K"], "cell": [[5.572, 0.0, 0.0], [0.0, 5.572, 0.0], [0.0, 0.0, 8.040855]], "positions": [[1.2537, 1.5323, -0.201032], [4.0397, 1.2537, 0.201032], [1.5323, 4.3183, -0.201032], [4.3183, 4.0397, 0.201032], [0.278586, 0.0, 2.010214], [2.507414, 2.786, 2.010214], [1.2537, 1.5323, 4.221459], [4.0397, 1.2537, 3.819396], [1.5323, 4.3183, 4.221459], [4.3183, 4.0397, 3.819396], [-0.278586, 0.0, 6.030642], [3.064586, 2.786, 6.030642], [0.0, 0.0, 0.0], [2.786, 2.786, 0.0], [0.0, 0.0, 4.020428], [2.786, 2.786, 4.020428], [2.786, 0.0, 2.010214], [0.0, 2.786, 2.010214], [2.786, 0.0, 6.030642], [0.0, 2.786, 6.030642]]}, "structure_after_relaxing_A": {"symbols": ["O", "O", "O", "O", "O", "O", "O", "O", "O", "O", "O", "O", "Ta", "Ta", "Ta", "Ta", "K", "K", "K", "K"], "cell": [[5.572, 0.0, 0.0], [0.0, 5.572, 0.0], [0.0, 0.0, 8.017051]], "positions": [[1.392053, 1.393936, 8.016425], [4.178053, 1.392064, 0.000626], [1.393947, 4.179936, 8.016425], [4.179947, 4.178064, 0.000626], [0.000678, 0.000181, 2.004263], [2.785322, 2.786181, 2.004263], [1.392053, 1.393936, 4.009151], [4.178053, 1.392064, 4.0079], [1.393947, 4.179936, 4.009151], [4.179947, 4.178064, 4.0079], [5.571322, -0.000181, 6.012788], [2.786678, 2.785819, 6.012788], [0.0, -0.0, 0.0], [2.786, 2.786, 0.0], [0.0, -0.0, 4.008526], [2.786, 2.786, 4.008526], [2.785961, -7.3e-05, 2.004263], [3.9e-05, 2.785927, 2.004263], [2.786039, 7.3e-05, 6.012788], [-3.9e-05, 2.786073, 6.012788]]}}, {"material": "K₀.₅Na₀.₅NbO₃", "is_an_ordered_model_of_an_alloy": true, "strains_along_the_cell_vectors_in_the_plane_percent": [0.0, 0.0], "principal_strains_in_the_plane_percent": [0.0, 0.0], "strain_along_the_growth_percent": 0.97, "mean_bonds_A": {"Nb–O": 1.98}, "mean_B_O_B_angles_degrees": {"in the plane": 173.0, "across the plane": 173.4}, "electronic_permittivity_r2scan": 5.57, "share_of_exact_exchange": 0.18, "orbitals_of_the_edges_r2scan": {"valence": {"O 2p": 0.995, "Nb 4d": 0.005}, "conduction": {"O 2p": 0.006, "Nb 4d": 0.994}}, "gap_eV": {"r²SCAN": 2.06, "HSE06": 2.948, "dielectric-dependent hybrid": 3.101, "that hybrid with spin–orbit coupling": 3.067}, "structure_before_relaxing_A": {"symbols": ["O", "O", "O", "O", "O", "O", "O", "O", "O", "O", "O", "O", "Nb", "Nb", "Nb", "Nb", "K", "Na", "K", "Na"], "cell": [[5.572, 0.0, 0.0], [0.0, 5.572, 0.0], [0.0, 0.0, 7.88]], "positions": [[1.2537, 1.5323, -0.197], [4.0397, 1.2537, 0.197], [1.5323, 4.3183, -0.197], [4.3183, 4.0397, 0.197], [0.2786, 0.0, 1.97], [2.5074, 2.786, 1.97], [1.2537, 1.5323, 4.137], [4.0397, 1.2537, 3.743], [1.5323, 4.3183, 4.137], [4.3183, 4.0397, 3.743], [-0.2786, 0.0, 5.91], [3.0646, 2.786, 5.91], [0.0, 0.0, 0.0], [2.786, 2.786, 0.0], [0.0, 0.0, 3.94], [2.786, 2.786, 3.94], [2.786, 0.0, 1.97], [0.0, 2.786, 1.97], [2.786, 0.0, 5.91], [0.0, 2.786, 5.91]]}, "structure_after_relaxing_A": {"symbols": ["O", "O", "O", "O", "O", "O", "O", "O", "O", "O", "O", "O", "Nb", "Nb", "Nb", "Nb", "K", "Na", "K", "Na"], "cell": [[5.572, 0.0, 0.0], [0.0, 5.572, 0.0], [0.0, 0.0, 7.956599]], "positions": [[1.310756, 1.475254, 7.843004], [4.122403, 1.33641, 0.000484], [1.449597, 4.23559, 7.956115], [4.261244, 4.096746, 0.113595], [0.06354, 0.095247, 1.98915], [2.690294, 2.723201, 1.98915], [1.310756, 1.475254, 4.091895], [4.122403, 1.33641, 3.977816], [1.449597, 4.23559, 3.978784], [4.261244, 4.096746, 3.864705], [5.50846, -0.095247, 5.96745], [2.881706, 2.848799, 5.96745], [0.0, 0.0, 0.0], [2.786, 2.786, 0.0], [0.0, 0.0, 3.9783], [2.786, 2.786, 3.9783], [2.796024, -0.009784, 1.98915], [0.016806, 2.769535, 1.98915], [2.775976, 0.009784, 5.96745], [-0.016806, 2.802465, 5.96745]]}}], "superlattice": {"thicknesses_A": {"K₀.₅Na₀.₅NbO₃": 21.9, "KTaO₃": 26.1}, "atoms_held": [1, 3, 6, 8, 11, 14, 17, 20, 23, 26, 29, 31, 34, 36, 39, 42, 45, 48, 51, 53, 56, 59, 63, 66, 70, 73, 76, 79, 82, 85, 89, 92, 95, 98, 102, 105, 108, 111, 115, 118], "structure_before_relaxing_A": {"symbols": ["O", "O", "O", "O", "O", "O", "O", "O", "O", "O", "O", "O", "O", "O", "O", "O", "O", "O", "O", "O", "O", "O", "O", "O", "O", "O", "O", "O", "O", "O", "O", "O", "O", "Nb", "Nb", "Nb", "Nb", "Nb", "Nb", "Nb", "Nb", "Nb", "Nb", "Nb", "K", "K", "K", "Na", "Na", "Na", "K", "K", "Na", "Na", "Na", "O", "O", "O", "O", "O", "O", "O", "O", "O", "O", "O", "O", "O", "O", "O", "O", "O", "O", "O", "O", "O", "O", "O", "O", "O", "O", "O", "O", "O", "O", "O", "O", "O", "O", "O", "O", "O", "O", "O", "Ta", "Ta", "Ta", "Ta", "Ta", "Ta", "Ta", "Ta", "Ta", "Ta", "Ta", "Ta", "Ta", "K", "K", "K", "K", "K", "K", "K", "K", "K", "K", "K", "K", "K"], "cell": [[5.572, 0.0, 0.0], [0.0, 5.572, 0.0], [0.0, 0.0, 47.936063]], "positions": [[1.310756, 1.475254, 47.822468], [1.310756, 1.475254, 7.843004], [1.310756, 1.475254, 15.799603], [4.122403, 1.33641, 7.957083], [4.122403, 1.33641, 15.913682], [1.449597, 4.23559, 47.935579], [1.449597, 4.23559, 7.956115], [1.449597, 4.23559, 15.912714], [4.261244, 4.096746, 8.070194], [4.261244, 4.096746, 16.026793], [0.06354, 0.095247, 1.98915], [0.06354, 0.095247, 9.945749], [0.06354, 0.095247, 17.902348], [2.690294, 2.723201, 1.98915], [2.690294, 2.723201, 9.945749], [2.690294, 2.723201, 17.902348], [1.310756, 1.475254, 4.091895], [1.310756, 1.475254, 12.048494], [1.310756, 1.475254, 20.005093], [4.122403, 1.33641, 3.977816], [4.122403, 1.33641, 11.934415], [4.122403, 1.33641, 19.891014], [1.449597, 4.23559, 3.978784], [1.449597, 4.23559, 11.935383], [1.449597, 4.23559, 19.891982], [4.261244, 4.096746, 3.864705], [4.261244, 4.096746, 11.821304], [4.261244, 4.096746, 19.777903], [5.50846, 5.476753, 5.96745], [5.50846, 5.476753, 13.924049], [2.881706, 2.848799, 5.96745], [2.881706, 2.848799, 13.924049], [2.881706, 2.848799, 21.880648], [0.0, -0.0, -0.0], [0.0, -0.0, 7.956599], [0.0, -0.0, 15.913198], [2.786, 2.786, 7.956599], [2.786, 2.786, 15.913198], [0.0, -0.0, 3.9783], [0.0, -0.0, 11.934899], [0.0, -0.0, 19.891498], [2.786, 2.786, 3.9783], [2.786, 2.786, 11.934899], [2.786, 2.786, 19.891498], [2.796024, 5.562216, 1.98915], [2.796024, 5.562216, 9.945749], [2.796024, 5.562216, 17.902348], [0.016806, 2.769535, 1.98915], [0.016806, 2.769535, 9.945749], [0.016806, 2.769535, 17.902348], [2.775976, 0.009784, 5.96745], [2.775976, 0.009784, 13.924049], [5.555194, 2.802465, 5.96745], [5.555194, 2.802465, 13.924049], [5.555194, 2.802465, 21.880648], [1.392053, 1.393936, 23.884284], [1.392053, 1.393936, 31.901335], [1.392053, 1.393936, 39.918386], [4.178053, 1.392064, 23.885536], [4.178053, 1.392064, 31.902587], [4.178053, 1.392064, 39.919638], [4.178053, 1.392064, 0.000626], [1.393947, 4.179936, 23.884284], [1.393947, 4.179936, 31.901335], [1.393947, 4.179936, 39.918386], [4.179947, 4.178064, 23.885536], [4.179947, 4.178064, 31.902587], [4.179947, 4.178064, 39.919638], [4.179947, 4.178064, 0.000626], [0.000678, 0.000181, 25.889173], [0.000678, 0.000181, 33.906224], [0.000678, 0.000181, 41.923275], [2.785322, 2.786181, 25.889173], [2.785322, 2.786181, 33.906224], [2.785322, 2.786181, 41.923275], [1.392053, 1.393936, 27.894061], [1.392053, 1.393936, 35.911112], [1.392053, 1.393936, 43.928163], [4.178053, 1.392064, 27.89281], [4.178053, 1.392064, 35.909861], [4.178053, 1.392064, 43.926912], [1.393947, 4.179936, 27.894061], [1.393947, 4.179936, 35.911112], [1.393947, 4.179936, 43.928163], [4.179947, 4.178064, 27.89281], [4.179947, 4.178064, 35.909861], [4.179947, 4.178064, 43.926912], [5.571322, 5.571819, 21.880647], [5.571322, 5.571819, 29.897698], [5.571322, 5.571819, 37.914749], [5.571322, 5.571819, 45.9318], [2.786678, 2.785819, 29.897698], [2.786678, 2.785819, 37.914749], [2.786678, 2.785819, 45.9318], [-0.0, 0.0, 23.88491], [-0.0, 0.0, 31.901961], [-0.0, 0.0, 39.919012], [2.786, 2.786, 23.88491], [2.786, 2.786, 31.901961], [2.786, 2.786, 39.919012], [2.786, 2.786, -0.0], [-0.0, 0.0, 27.893436], [-0.0, 0.0, 35.910487], [-0.0, 0.0, 43.927538], [2.786, 2.786, 27.893436], [2.786, 2.786, 35.910487], [2.786, 2.786, 43.927538], [2.785961, 5.571927, 25.889173], [2.785961, 5.571927, 33.906224], [2.785961, 5.571927, 41.923275], [3.9e-05, 2.785927, 25.889173], [3.9e-05, 2.785927, 33.906224], [3.9e-05, 2.785927, 41.923275], [2.786039, 7.3e-05, 21.880647], [2.786039, 7.3e-05, 29.897698], [2.786039, 7.3e-05, 37.914749], [2.786039, 7.3e-05, 45.9318], [5.571961, 2.786073, 29.897698], [5.571961, 2.786073, 37.914749], [5.571961, 2.786073, 45.9318]]}, "structure_after_relaxing_A": {"symbols": ["O", "O", "O", "O", "O", "O", "O", "O", "O", "O", "O", "O", "O", "O", "O", "O", "O", "O", "O", "O", "O", "O", "O", "O", "O", "O", "O", "O", "O", "O", "O", "O", "O", "Nb", "Nb", "Nb", "Nb", "Nb", "Nb", "Nb", "Nb", "Nb", "Nb", "Nb", "K", "K", "K", "Na", "Na", "Na", "K", "K", "Na", "Na", "Na", "O", "O", "O", "O", "O", "O", "O", "O", "O", "O", "O", "O", "O", "O", "O", "O", "O", "O", "O", "O", "O", "O", "O", "O", "O", "O", "O", "O", "O", "O", "O", "O", "O", "O", "O", "O", "O", "O", "O", "Ta", "Ta", "Ta", "Ta", "Ta", "Ta", "Ta", "Ta", "Ta", "Ta", "Ta", "Ta", "Ta", "K", "K", "K", "K", "K", "K", "K", "K", "K", "K", "K", "K", "K"], "cell": [[5.572, 0.0, 0.0], [0.0, 5.572, 0.0], [0.0, 0.0, 47.936063]], "positions": [[1.39435, 1.392668, 47.91871], [1.310756, 1.475254, 7.843004], [1.313039, 1.472342, 15.818779], [4.122403, 1.33641, 7.957083], [4.124199, 1.335097, 15.914462], [1.38627, 4.170318, 47.949151], [1.449597, 4.23559, 7.956115], [1.450413, 4.233314, 15.914062], [4.261244, 4.096746, 8.070194], [4.262504, 4.094858, 16.012109], [0.031473, 0.043609, 1.991033], [0.06354, 0.095247, 9.945749], [0.043729, 0.066061, 17.905801], [2.742381, 2.755757, 1.987589], [2.690294, 2.723201, 9.945749], [2.71985, 2.741178, 17.905803], [1.317098, 1.46924, 4.054197], [1.310756, 1.475254, 12.048494], [1.321131, 1.463833, 19.957386], [4.129259, 1.337524, 3.978485], [4.122403, 1.33641, 11.934415], [4.135107, 1.351578, 19.896837], [1.449332, 4.229065, 3.979806], [1.449597, 4.23559, 11.935383], [1.435658, 4.224144, 19.896359], [4.261858, 4.095917, 3.903142], [4.261244, 4.096746, 11.821304], [4.246197, 4.110849, 19.836292], [5.518731, 5.489621, 5.968306], [5.50846, 5.476753, 13.924049], [2.869098, 2.838575, 5.967348], [2.881706, 2.848799, 13.924049], [2.820191, 2.809096, 21.889203], [0.005067, -0.003478, 0.001066], [0.0, 0.0, 7.956599], [-0.000944, -0.003566, 15.915088], [2.786, 2.786, 7.956599], [2.788546, 2.786062, 15.915049], [0.00043, -0.005763, 3.978583], [0.0, 0.0, 11.934899], [-0.00092, -0.000117, 19.89835], [2.790993, 2.785264, 3.978219], [2.786, 2.786, 11.934899], [2.780859, 2.782574, 19.898552], [2.791741, 5.565963, 1.990887], [2.796024, 5.562216, 9.945749], [2.79264, 5.563941, 17.907944], [0.011115, 2.768967, 2.012658], [0.016806, 2.769535, 9.945749], [0.010403, 2.769621, 17.901709], [2.777625, 0.008272, 5.966427], [2.775976, 0.009784, 13.924049], [5.559203, 2.798561, 5.969096], [5.555194, 2.802465, 13.924049], [5.562208, 2.789478, 21.861222], [1.385036, 1.400094, 23.84195], [1.392053, 1.393936, 31.901335], [1.39313, 1.392912, 39.917058], [4.18527, 1.399579, 23.865996], [4.178053, 1.392064, 31.902587], [4.179089, 1.392947, 39.918714], [4.189517, 1.402397, 0.014494], [1.386234, 4.172562, 23.866334], [1.393947, 4.179936, 31.901335], [1.393126, 4.178851, 39.918176], [4.18015, 4.177033, 23.890009], [4.179947, 4.178064, 31.902587], [4.179046, 4.178867, 39.919826], [4.185252, 4.172933, 0.043051], [0.007269, 0.006115, 25.885066], [0.000678, 0.000181, 33.906224], [0.002219, 0.001621, 41.921572], [2.779061, 2.77783, 25.884932], [2.785322, 2.786181, 33.906224], [2.784105, 2.783954, 41.922602], [1.392967, 1.392481, 27.894953], [1.392053, 1.393936, 35.911112], [1.393443, 1.392757, 43.933777], [4.178769, 1.392307, 27.889702], [4.178053, 1.392064, 35.909861], [4.178683, 1.392182, 43.927128], [1.393154, 4.178645, 27.889988], [1.393947, 4.179936, 35.911112], [1.393987, 4.178869, 43.927489], [4.178794, 4.178609, 27.884755], [4.179947, 4.178064, 35.909861], [4.179613, 4.177977, 43.920705], [5.547892, 5.537071, 21.889134], [5.570485, 5.570606, 29.896025], [5.571322, 5.571819, 37.914749], [5.562923, 5.563265, 45.927656], [2.787563, 2.786828, 29.896012], [2.786678, 2.785819, 37.914749], [2.795168, 2.794744, 45.93186], [-0.003321, -0.002386, 23.87842], [0.0, 0.0, 31.901961], [0.000182, 3.6e-05, 39.91844], [2.785522, 2.786743, 23.878523], [2.786, 2.786, 31.901961], [2.785984, 2.785778, 39.918747], [2.787165, 2.779178, 0.000641], [0.000279, -0.00012, 27.890662], [0.0, 0.0, 35.910487], [-0.000129, -0.00102, 43.925877], [2.78546, 2.784992, 27.890783], [2.786, 2.786, 35.910487], [2.786888, 2.78596, 43.926492], [2.785309, 5.57138, 25.881524], [2.785961, 5.571927, 33.906224], [2.786189, 5.57172, 41.922877], [-0.00073, 2.785409, 25.879157], [3.9e-05, 2.785927, 33.906224], [0.000292, 2.785657, 41.923079], [2.782042, 0.001874, 21.882012], [2.786057, -0.000393, 29.895918], [2.786039, 7.3e-05, 37.914749], [2.787291, -0.001788, 45.937472], [5.571881, 2.785865, 29.895718], [5.571961, 2.786073, 37.914749], [5.573144, 2.784222, 45.939919]]}}, "run_times": ["r²SCAN relaxation of a strained layer in the DFT code, 4 runs (20 atoms): 23 to 85 s each on 16 vCPUs (AMD EPYC, Intel Xeon).", "r²SCAN bands and permittivity of a strained layer in the DFT code, 2 runs (20 atoms): 48 s each on 16 vCPUs (AMD EPYC).", "r²SCAN, HSE06, dielectric-dependent hybrid and spin–orbit levels of a strained layer in the DFT code, 2 runs (20 atoms): 147 to 171 s each on 16 vCPUs (Intel Xeon).", "r²SCAN relaxation of the superlattice (120 atoms): 201 s on 16 vCPUs (Intel Xeon)."]}